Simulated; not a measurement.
{"material": "amorphous La₂O₃", "defect": "Al in place of La", "method": "These results are calculated by density functional theory, in the hybrid HSE06 unless a key names another functional. The film is modelled by 6 periodic cells, with no surface, which were chosen from 9 for a low energy and a wide gap. First the learned potential PET-MAD-S 1.6 quenched them from the melt at about 400 K/ps, with springs to keep hot anions from pairing. r²SCAN then aged each by keeping whichever of over 100 local disturbances lowered it, and r²SCAN+rVV10 relaxed it to zero stress. Plain r²SCAN then relaxed its atoms once more. Each site is a random La atom of a cell. The film only relaxes about the defect, and isn't melted or annealed with it, so an impurity that was there during growth may be bonded otherwise. Our plane-wave PAW DFT code relaxed each charge at fixed volume and spin, first in r²SCAN (500 eV) from distorted starts and from the neighbouring charges' structures, and then in HSE06 (450 eV) from the best of those, at Γ. Spin–orbit coupling and zero-point motion are left out. Charged cells have Kumagai and Oba's correction, and vertical levels that of Gake et al., both in our own code, with the film's dielectric constants from perturbation theory in r²SCAN, at Γ in one to three of its cells.", "known_error": "In our tests, mostly on vacancies, H and main-group guests in oxides and nitrides, a site's thermodynamic level in HSE06 moved by 0.05 eV in VASP at the same structures (root mean square), by 0.2 in a cell four times as large, and by 0.2 with 60% more starts, which moved a mean of six sites by 0.1. Most hardly moved, and a few by 1 eV or more. Those starts moved HSE06's vertical levels by 0.4 eV, and formation energies in both HSE06 and r²SCAN by 0.2, apart from two sites in Si₃N₄. Where we compared them, HSE06's gaps of such cells lay from about 1.5 eV under measured ones (SiO₂ and AlN) to about 1 over (Nb₂O₅), so whether a level near an edge is in a real film's gap isn't settled.", "check_against_measurements": "In HSE06, eleven vertical levels in amorphous oxides were 0.9 eV from measured absorption, photoemission and detrapping energies (root mean square), which misses our bar of 0.6, though an absorption also has the attraction that these leave out. The error in a change was 1.2 eV, against 2.1 for predicting none. HSE06's thermodynamic levels in two silicate glasses failed against redox potentials in melts: under 80% of pairs were in order, and changes were worse than predicting none. A melt compensates each charge and these cells don't, and the errors follow the defect's charge, by about 1 eV for each unit.", "definitions": "A level is the Fermi level at which two relaxed charges are equal in energy, whatever barrier lies between them. A vertical level keeps the atoms of its first charge, and has no attraction between electron and hole. Each method's edges are its own highest filled and lowest empty levels of the same cell with nothing added. They can be tail states, and they and the film's own traps can lie on the miscoordinated atoms that a fast quench leaves. U is the level at which a charge gains an electron less that at which it loses one. It is given only at sites where every carrier is on or beside the defect, and the spin on the Al changes in both steps with no bond between anions made or broken, so its mean needn't be the difference of the mean levels. A carrier counts as spread if under about half of it lies in a sphere of 15 atoms' volume. So small a cell can't hold a shallow, hydrogen-like state. A state with no unpaired electron is spin-restricted. Each method has its own state of each charge, which is the lowest that it found, except that one with a spread carrier has to be 0.7 eV lower to count, and one with a carrier trapped elsewhere 0.5 eV. Charges that weren't tried can be lower, as the film itself can trap further carriers. A bond is any contact within 0.45 Å of the covalent radii's sum that no third atom bridges at over 80°. Formation energies have the Fermi level at the method's own valence edge, and exchange atoms with fcc Al and double hcp La. They leave out what the glass itself gained, where undoing the defect shows a gain. If the Al held all the change, its formal valence would be the charge plus 3. An atom's spin or share is that in its Voronoi cell.", "charges_tried": ["+1", "0", "−1"], "site": "6 of 6", "place_angstrom": [5.77, 4.69, 7.75], "bonds_of_the_La_that_was_there_in_r2scan": "O at 2.33, O at 2.43, O at 2.54, O at 2.56, O at 2.59, O at 2.64, O at 2.70 Å", "the_host_cells_atoms_by_number_of_bonds_in_r2scan": {"La": {"5": 3, "6": 23, "7": 14, "8": 2}, "O": {"3": 3, "4": 44, "5": 16}}, "structure_before_relaxing_made_from_the_r2scan_host": {"lattice_angstrom": [[11.763, 0.133, 0.508], [0.148, 12.619, -0.641], [0.507, -0.644, 12.442]], "positions_angstrom": {"La1": [4.9, 6.65, 0.11], "La2": [3.25, 6.05, 3.95], "La3": [11.26, 0.66, 9.32], "La4": [10.27, 8.8, 2.62], "La5": [2.39, 3.33, 6.77], "La6": [8.41, 4.09, 10.87], "La7": [2.24, -0.14, 11.68], "La8": [8.56, 5.63, 2.0], "La9": [11.44, 1.19, 5.77], "La10": [11.15, 10.33, 11.17], "La11": [7.39, 9.09, 0.15], "La12": [10.57, 4.49, 8.13], "La13": [5.37, 11.52, 13.13], "La14": [9.02, 0.75, 11.76], "La15": [5.88, 3.0, 1.33], "La16": [10.83, 2.67, 1.48], "La17": [8.22, 11.24, 5.18], "La18": [4.63, 0.29, 8.05], "La19": [3.09, 0.0, 4.68], "La20": [10.42, 10.08, 7.62], "La21": [5.29, 2.91, 4.64], "La22": [7.67, 7.21, 9.2], "La23": [2.41, 2.78, 2.23], "La24": [2.46, 9.59, 0.31], "La25": [1.73, 9.49, 4.25], "La26": [8.2, 12.56, 1.99], "La27": [4.46, 2.84, 10.71], "La28": [0.79, 7.15, 7.1], "La29": [11.17, 6.83, 11.3], "La30": [8.42, 7.64, 5.76], "La31": [1.03, 3.37, 10.28], "La32": [7.15, 10.84, 9.11], "La33": [8.69, 2.94, 4.54], "La34": [11.38, 5.59, 4.7], "La35": [5.13, 8.79, 6.54], "La36": [3.19, 6.36, 9.71], "La37": [1.31, 6.09, 0.81], "La38": [11.7, 11.97, 2.15], "La39": [7.97, 1.79, 7.76], "La40": [2.54, 10.24, 7.99], "La41": [5.28, 9.07, 2.79], "O42": [1.47, 4.91, 2.9], "O43": [10.33, 1.34, 3.71], "O44": [7.55, 0.8, 4.77], "O45": [3.27, 7.17, 1.8], "O46": [4.41, 1.22, 3.04], "O47": [1.11, 7.24, 4.57], "O48": [9.79, 9.48, 5.41], "O49": [9.73, 9.42, 0.28], "O50": [0.74, 4.85, 6.16], "O51": [6.69, 0.79, 0.65], "O52": [1.86, 7.25, 11.5], "O53": [3.02, 7.94, 7.86], "O54": [6.02, 2.31, 9.01], "O55": [9.95, 2.95, 6.5], "O56": [3.56, 10.74, 2.41], "O57": [0.97, 1.09, 1.41], "O58": [6.95, 3.37, 6.25], "O59": [11.13, 8.57, 9.47], "O60": [6.77, 7.31, 1.73], "O61": [8.06, 9.31, 7.71], "O62": [3.36, 11.28, 6.01], "O63": [6.32, 3.8, 12.03], "O64": [1.75, 2.03, 4.67], "O65": [10.68, 6.77, 1.2], "O66": [4.11, 1.57, 6.24], "O67": [8.5, 3.43, 0.53], "O68": [10.13, 4.22, 3.13], "O69": [8.18, 4.81, 8.68], "O70": [12.67, 11.51, 9.62], "O71": [6.72, 9.39, 4.86], "O72": [3.74, 2.07, 0.28], "O73": [3.93, 10.87, 11.56], "O74": [0.88, 9.51, 6.49], "O75": [3.46, 4.86, 11.63], "O76": [0.66, 9.4, 2.09], "O77": [10.22, 12.44, 6.68], "O78": [3.91, 8.33, 4.59], "O79": [7.13, 3.88, 3.13], "O80": [4.99, 10.53, 8.24], "O81": [4.28, 4.15, 2.76], "O82": [9.38, 6.87, 3.82], "O83": [7.45, 9.13, 10.51], "O84": [1.0, 11.84, 3.81], "O85": [10.2, 6.61, 6.96], "O86": [9.74, 0.25, 0.97], "O87": [6.65, 10.83, 1.75], "O88": [8.63, 6.46, 11.32], "O89": [9.62, 11.54, 9.63], "O90": [4.85, 8.98, 0.29], "O91": [0.86, 3.81, 0.19], "O92": [3.5, 4.12, 8.79], "O93": [6.42, 6.92, 7.04], "O94": [0.72, 11.12, -0.45], "O95": [9.54, 11.03, 2.99], "O96": [9.22, 2.01, 9.71], "O97": [11.63, 1.48, 11.48], "O98": [3.16, 1.04, 9.76], "O99": [0.98, 5.73, 9.03], "O100": [10.74, 4.51, 10.67], "O101": [6.94, -0.33, 7.74], "O102": [5.66, 6.17, 9.94], "O103": [4.16, 4.63, 5.79], "O104": [12.28, 2.61, 8.56], "Al105": [5.77, 4.69, 7.75]}}, "gap_in_hse06_ev": 4.62, "gap_in_r2scan_ev": 3.64, "levels": [{"charges": "+1/0", "above_valence_edge_in_hse06_ev": 0.74, "below_conduction_edge_in_hse06_ev": 3.89, "above_valence_edge_in_r2scan_ev": 0.12, "notes_on_hse06": ["Here a carrier lies mainly on the film's atoms beyond the defect's first neighbours at charge +1, in a trap that the film has anyway or that the defect made."]}, {"charges": "0/−1", "above_valence_edge_in_hse06_ev": 4.11, "below_conduction_edge_in_hse06_ev": 0.51, "above_valence_edge_in_r2scan_ev": 3.32, "notes_on_hse06": ["Here a carrier lies mainly on the film's atoms beyond the defect's first neighbours at charge −1, in a trap that the film has anyway or that the defect made."]}], "gained_by_the_glass_itself_in_hse06_ev": 0.39, "gained_by_the_glass_itself_in_r2scan_ev": 0.12, "states_in_hse06": [{"charge": "+1", "unpaired_electrons": 1, "carriers": "some trapped elsewhere in the film", "lowest_of_the_charges_tried_at_fermi_levels": "below 0.74 eV", "formation_energy_in_r2scan_ev": 0.53, "correction_included_in_hse06_ev": -0.17, "bonds_of_the_added_Al": "O at 1.79, O at 1.79, O at 1.80, O at 1.80 Å", "atoms_with_most_spin": [{"atom": "O64", "spin": 0.72, "from_the_added_atom_angstrom": 6.1, "bonds": "La at 2.51, La at 2.56, La at 2.76, La at 2.85 Å"}, {"atom": "O66", "spin": 0.27, "from_the_added_atom_angstrom": 4.3, "bonds": "La at 2.36, La at 2.38, La at 2.42, La at 2.48 Å"}], "other_minima": [{"uncorrected_energy_over_this_in_hse06_ev": 0.14, "unpaired_electrons": 1}, {"uncorrected_energy_over_this_in_hse06_ev": 0.27, "unpaired_electrons": 1}, {"uncorrected_energy_over_this_in_hse06_ev": 0.61, "unpaired_electrons": 1, "carriers": "on or beside the defect"}, {"uncorrected_energy_over_this_in_hse06_ev": 0.71, "unpaired_electrons": 1, "carriers": "on or beside the defect"}], "unpaired_electrons_tried_in_either_method": [1], "starts": {"HSE06": 8, "r²SCAN": 19}, "largest_force_ev_per_angstrom": 0.022, "relaxed_positions_of_atoms_that_moved_over_0.15_angstrom": {"La1": [4.61, 6.25, 0.8], "La2": [2.82, 6.06, 3.97], "La3": [11.58, 0.63, 9.46], "La4": [10.15, 8.92, 2.69], "La5": [2.51, 3.63, 7.12], "La6": [8.62, 4.05, 10.98], "La7": [2.41, -0.46, 11.53], "La8": [8.45, 5.62, 2.16], "La9": [11.59, 1.37, 5.91], "La11": [6.92, 8.83, -0.21], "La12": [10.71, 4.23, 8.18], "La13": [5.3, 11.59, 13.28], "La14": [8.65, 0.64, 11.42], "La15": [5.99, 2.87, 1.36], "La16": [10.78, 2.5, 1.33], "La17": [8.39, 11.49, 5.0], "La18": [4.6, 0.61, 7.97], "La20": [10.53, 10.31, 7.43], "La21": [5.17, 3.35, 4.71], "La22": [8.6, 7.3, 8.93], "La23": [2.45, 2.88, 1.98], "La24": [2.4, 9.39, 0.34], "La26": [8.25, 11.97, 1.48], "La27": [4.97, 2.97, 10.65], "La29": [11.05, 6.91, 11.48], "La30": [8.36, 7.94, 5.67], "La31": [1.38, 3.39, 10.46], "La32": [6.61, 10.48, 8.65], "La33": [8.68, 2.63, 4.35], "La34": [11.11, 5.49, 4.83], "La35": [4.76, 7.22, 6.74], "La36": [3.47, 6.39, 10.0], "La37": [0.96, 6.1, 0.92], "La38": [11.88, 12.05, 2.22], "La39": [8.12, 1.77, 7.97], "La40": [2.94, 10.16, 7.77], "La41": [5.38, 9.16, 3.13], "O42": [1.16, 4.85, 2.93], "O43": [10.64, 1.46, 3.71], "O44": [7.6, 0.56, 4.16], "O45": [2.82, 7.33, 1.91], "O46": [4.41, 1.52, 3.0], "O47": [0.82, 7.25, 4.61], "O48": [9.99, 9.59, 5.26], "O49": [9.29, 9.65, 0.29], "O52": [1.64, 7.09, 11.53], "O53": [2.88, 7.7, 8.03], "O54": [6.92, 1.79, 10.0], "O55": [9.88, 3.03, 6.32], "O56": [3.66, 10.74, 2.56], "O57": [1.18, 1.06, 1.28], "O58": [6.69, 3.35, 6.68], "O59": [10.88, 8.3, 9.47], "O60": [6.44, 7.41, 1.81], "O61": [8.44, 9.33, 7.58], "O62": [3.49, 11.72, 6.11], "O63": [6.53, 3.98, 12.24], "O64": [2.06, 2.31, 4.74], "O65": [10.44, 6.87, 1.29], "O66": [3.93, 1.89, 6.08], "O67": [8.54, 3.19, 0.41], "O68": [9.91, 4.17, 3.07], "O69": [8.2, 4.56, 8.73], "O70": [12.97, 11.34, 9.62], "O71": [7.14, 9.58, 4.47], "O72": [3.9, 2.3, 0.15], "O73": [4.0, 10.6, 11.85], "O75": [3.41, 4.62, 11.57], "O77": [10.22, 12.61, 6.52], "O78": [3.84, 8.16, 4.73], "O80": [5.2, 9.27, 7.57], "O81": [4.18, 4.48, 2.59], "O83": [7.36, 8.9, 10.12], "O84": [1.14, 11.97, 3.87], "O85": [10.14, 6.55, 7.13], "O86": [9.7, 0.26, 0.67], "O87": [6.36, 10.55, 1.35], "O89": [9.97, 11.67, 9.51], "O90": [4.3, 8.06, -0.59], "O91": [0.67, 3.92, 0.34], "O92": [3.24, 2.31, 9.19], "O93": [6.96, 6.4, 7.04], "O95": [9.77, 11.16, 2.94], "O96": [9.71, 2.13, 9.67], "O97": [12.28, 1.38, 11.46], "O98": [4.16, -0.88, 9.61], "O99": [1.77, 5.12, 8.85], "O100": [10.94, 4.73, 10.6], "O101": [6.88, -0.21, 7.59], "O102": [5.24, 5.02, 8.79], "O103": [4.0, 5.05, 5.74], "O104": [12.28, 2.41, 8.08], "Al105": [6.7, 4.78, 7.78]}}, {"charge": "0", "unpaired_electrons": 0, "lowest_of_the_charges_tried_at_fermi_levels": "above 0.74 eV and below 4.11 eV", "formation_energy_in_r2scan_ev": 0.65, "bonds_of_the_added_Al": "O at 1.79, O at 1.79, O at 1.80, O at 1.80 Å", "other_minima": [{"uncorrected_energy_over_this_in_hse06_ev": 0.3, "unpaired_electrons": 0}, {"uncorrected_energy_over_this_in_hse06_ev": 0.61, "unpaired_electrons": 0}], "unpaired_electrons_tried_in_either_method": [0], "starts": {"HSE06": 7, "r²SCAN": 20}, "largest_force_ev_per_angstrom": 0.016, "relaxed_positions_of_atoms_that_moved_over_0.15_angstrom": {"La1": [4.61, 6.24, 0.81], "La2": [2.81, 6.1, 3.98], "La3": [11.58, 0.64, 9.43], "La4": [10.15, 8.91, 2.69], "La5": [2.53, 3.62, 7.14], "La6": [8.59, 4.06, 10.97], "La7": [2.39, -0.46, 11.55], "La8": [8.46, 5.63, 2.16], "La9": [11.6, 1.42, 5.8], "La11": [6.92, 8.84, -0.19], "La12": [10.73, 4.24, 8.17], "La13": [5.27, 11.61, 13.33], "La14": [8.63, 0.65, 11.42], "La15": [5.94, 2.86, 1.42], "La16": [10.75, 2.48, 1.32], "La17": [8.37, 11.51, 4.99], "La18": [4.61, 0.61, 8.0], "La19": [3.13, 0.21, 4.73], "La20": [10.52, 10.35, 7.4], "La21": [5.19, 3.34, 4.76], "La22": [8.62, 7.31, 8.93], "La24": [2.38, 9.37, 0.33], "La26": [8.24, 12.0, 1.49], "La27": [4.91, 2.82, 10.76], "La29": [11.03, 6.92, 11.49], "La30": [8.36, 7.96, 5.65], "La31": [1.36, 3.39, 10.49], "La32": [6.6, 10.47, 8.66], "La33": [8.66, 2.65, 4.35], "La34": [11.1, 5.46, 4.86], "La35": [4.76, 7.19, 6.78], "La36": [3.48, 6.36, 10.0], "La37": [0.95, 6.09, 0.93], "La38": [11.89, 12.04, 2.23], "La39": [8.12, 1.75, 7.96], "La40": [2.93, 10.17, 7.79], "La41": [5.35, 9.19, 3.14], "O42": [1.14, 4.9, 2.95], "O43": [10.51, 1.4, 3.6], "O44": [7.56, 0.58, 4.16], "O45": [2.83, 7.34, 1.91], "O46": [4.43, 1.55, 3.05], "O47": [0.82, 7.26, 4.65], "O48": [9.98, 9.61, 5.25], "O49": [9.28, 9.62, 0.28], "O52": [1.64, 7.06, 11.53], "O53": [2.87, 7.69, 8.05], "O54": [6.89, 1.77, 9.97], "O55": [9.95, 3.16, 6.23], "O56": [3.66, 10.79, 2.61], "O57": [1.11, 1.04, 1.23], "O58": [6.78, 3.4, 6.64], "O59": [10.86, 8.31, 9.49], "O60": [6.43, 7.41, 1.81], "O61": [8.45, 9.33, 7.58], "O62": [3.43, 11.77, 6.17], "O63": [6.49, 3.93, 12.25], "O64": [1.77, 2.07, 4.34], "O65": [10.43, 6.87, 1.29], "O66": [4.04, 1.93, 6.18], "O67": [8.53, 3.2, 0.39], "O68": [9.91, 4.17, 3.07], "O69": [8.2, 4.61, 8.74], "O70": [12.95, 11.35, 9.62], "O71": [7.13, 9.59, 4.47], "O72": [3.88, 2.17, 0.18], "O73": [3.97, 10.6, 11.9], "O75": [3.42, 4.58, 11.57], "O77": [10.11, 12.63, 6.5], "O78": [3.85, 8.17, 4.75], "O80": [5.2, 9.26, 7.56], "O81": [4.15, 4.48, 2.58], "O83": [7.36, 8.9, 10.12], "O85": [10.16, 6.55, 7.15], "O86": [9.65, 0.25, 0.61], "O87": [6.35, 10.56, 1.36], "O89": [9.95, 11.69, 9.49], "O90": [4.28, 8.04, -0.61], "O91": [0.63, 3.93, 0.36], "O92": [3.22, 2.29, 9.23], "O93": [7.01, 6.43, 6.99], "O95": [9.75, 11.14, 2.92], "O96": [9.7, 2.14, 9.64], "O97": [12.24, 1.39, 11.43], "O98": [4.16, -0.92, 9.66], "O99": [1.79, 5.08, 8.86], "O100": [10.92, 4.74, 10.6], "O101": [6.87, -0.22, 7.59], "O102": [5.22, 5.14, 8.65], "O103": [3.98, 5.04, 5.73], "O104": [12.3, 2.39, 8.03], "Al105": [6.73, 4.82, 7.74]}}, {"charge": "−1", "unpaired_electrons": 1, "carriers": "some trapped elsewhere in the film", "lowest_of_the_charges_tried_at_fermi_levels": "above 4.11 eV", "formation_energy_in_r2scan_ev": 3.97, "correction_included_in_hse06_ev": 0.23, "bonds_of_the_added_Al": "O at 1.79, O at 1.79, O at 1.80, O at 1.80 Å", "atoms_with_most_spin": [{"atom": "La30", "spin": 0.17, "from_the_added_atom_angstrom": 4.1, "bonds": "O at 2.28, O at 2.36, O at 2.36, O at 2.41, O at 2.51, O at 2.90 Å"}, {"atom": "La35", "spin": 0.17, "from_the_added_atom_angstrom": 3.3, "bonds": "O at 2.26, O at 2.38, O at 2.38, O at 2.45, O at 2.48 Å"}, {"atom": "La41", "spin": 0.12, "from_the_added_atom_angstrom": 6.5, "bonds": "O at 2.24, O at 2.44, O at 2.47, O at 2.50, O at 2.50 Å"}], "other_minima": [{"uncorrected_energy_over_this_in_hse06_ev": 0.51, "unpaired_electrons": 1}, {"uncorrected_energy_over_this_in_hse06_ev": 0.74, "unpaired_electrons": 1}, {"uncorrected_energy_over_this_in_hse06_ev": 0.84, "unpaired_electrons": 1}, {"uncorrected_energy_over_this_in_hse06_ev": 1.18, "unpaired_electrons": 1}, {"uncorrected_energy_over_this_in_hse06_ev": 1.41, "unpaired_electrons": 1, "carriers": "on or beside the defect"}], "unpaired_electrons_tried_in_either_method": [1], "starts": {"HSE06": 6, "r²SCAN": 26}, "largest_force_ev_per_angstrom": 0.024, "relaxed_positions_of_atoms_that_moved_over_0.15_angstrom": {"La1": [4.57, 6.18, 0.82], "La2": [2.77, 6.11, 4.0], "La3": [11.62, 0.62, 9.43], "La4": [10.17, 8.91, 2.8], "La5": [2.52, 3.58, 7.13], "La6": [8.64, 4.03, 11.02], "La7": [2.45, -0.45, 11.54], "La8": [8.32, 5.68, 2.28], "La9": [11.6, 1.42, 5.79], "La11": [6.85, 8.8, -0.23], "La12": [10.73, 4.22, 8.18], "La13": [5.28, 11.52, 13.39], "La14": [8.62, 0.58, 11.39], "La15": [5.9, 2.78, 1.36], "La16": [10.73, 2.48, 1.3], "La17": [8.35, 11.54, 4.95], "La18": [4.62, 0.61, 8.0], "La19": [3.14, 0.23, 4.72], "La20": [10.48, 10.34, 7.36], "La21": [5.2, 3.42, 4.75], "La22": [8.63, 7.28, 8.93], "La24": [2.38, 9.35, 0.34], "La26": [8.26, 11.89, 1.41], "La27": [4.96, 2.93, 10.65], "La29": [10.99, 6.93, 11.54], "La30": [8.2, 7.95, 5.65], "La31": [1.39, 3.39, 10.51], "La32": [6.59, 10.45, 8.63], "La33": [8.65, 2.61, 4.32], "La34": [11.06, 5.46, 4.88], "La35": [4.77, 7.2, 6.69], "La36": [3.47, 6.35, 10.0], "La37": [0.9, 6.1, 0.97], "La38": [11.9, 12.03, 2.2], "La39": [8.15, 1.75, 7.96], "La40": [2.94, 10.16, 7.75], "La41": [5.35, 9.08, 3.18], "O42": [1.12, 4.9, 2.96], "O43": [10.54, 1.42, 3.58], "O44": [7.57, 0.54, 4.07], "O45": [2.81, 7.32, 1.92], "O46": [4.41, 1.53, 3.02], "O47": [0.75, 7.26, 4.63], "O48": [9.91, 9.59, 5.22], "O49": [9.26, 9.66, 0.23], "O51": [6.61, 0.6, 0.66], "O52": [1.63, 7.05, 11.53], "O53": [2.88, 7.69, 8.04], "O54": [6.89, 1.72, 9.95], "O55": [9.93, 3.14, 6.23], "O56": [3.66, 10.74, 2.63], "O57": [1.13, 1.04, 1.22], "O58": [6.77, 3.41, 6.65], "O59": [10.9, 8.29, 9.51], "O60": [6.42, 7.38, 1.71], "O61": [8.44, 9.3, 7.58], "O62": [3.4, 11.81, 6.17], "O63": [6.51, 3.92, 12.26], "O64": [1.79, 2.1, 4.37], "O65": [10.39, 6.9, 1.35], "O66": [4.09, 1.93, 6.16], "O67": [8.53, 3.09, 0.34], "O68": [9.85, 4.18, 3.08], "O69": [8.24, 4.51, 8.77], "O70": [13.01, 11.36, 9.64], "O71": [7.12, 9.65, 4.42], "O72": [3.87, 2.24, 0.15], "O73": [3.99, 10.59, 11.91], "O75": [3.4, 4.58, 11.57], "O77": [10.11, 12.63, 6.47], "O78": [3.66, 8.27, 4.8], "O80": [5.22, 9.28, 7.45], "O81": [4.11, 4.48, 2.61], "O82": [9.28, 6.88, 3.96], "O83": [7.3, 8.86, 10.08], "O85": [10.17, 6.48, 7.2], "O86": [9.67, 0.22, 0.59], "O87": [6.34, 10.48, 1.36], "O89": [9.99, 11.66, 9.45], "O90": [4.27, 8.02, -0.6], "O91": [0.6, 3.94, 0.37], "O92": [3.21, 2.24, 9.24], "O93": [6.97, 6.43, 7.23], "O95": [9.78, 11.15, 2.91], "O96": [9.72, 2.1, 9.65], "O97": [12.27, 1.38, 11.43], "O98": [4.2, -0.97, 9.63], "O99": [1.82, 5.05, 8.86], "O100": [10.94, 4.73, 10.63], "O101": [6.88, -0.21, 7.56], "O102": [5.26, 4.87, 8.86], "O103": [3.92, 5.05, 5.79], "O104": [12.29, 2.37, 8.01], "Al105": [6.73, 4.76, 7.84]}}]}